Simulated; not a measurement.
{"formula": "LaRuIrSi2", "space_group": "I-4m2", "property": "band gap", "method": {"name": "HSE06, without phonons or spin–orbit coupling", "program": "dft", "known_error": "In our tests HSE06 closed several narrow gaps, of up to 0.3 eV, and an optical one of 0.75 eV. A zero can also be false where the real crystal has a lower symmetry."}, "structure": {"cell": {"a": 4.182, "c": 10.151}, "sites": [["La", "2a", 0, 0, 0], ["Ru", "2c", 0, 0.5, 0.25], ["Ir", "2d", 0, 0.5, 0.75], ["Si", "4e", 0, 0, 0.3648]], "relaxed_in": "r²SCAN", "starting_structure": "a calculated one from the Open Quantum Materials Database"}, "values": {"band_gap_eV": 0.0, "band_gap_with_spin_orbit_eV": null}, "ground_state": {"method": "r²SCAN", "program": "dft", "energy_above_hull_meV_per_atom": 0, "band_gap_eV": 0.0, "band_gap_with_spin_orbit_eV": 0.0, "magnetic_order": "none"}, "notes_on_the_results": {"notes": ["HSE06 with spin–orbit coupling wasn't run, since so plain a metal would have no gap with it either."]}, "run_times": {"this_property": ["HSE06 single point with band energies (5 atoms, 243 k-points, bands at 9 k-points): 2.3 min on 16 vCPUs (AMD EPYC)."]}}